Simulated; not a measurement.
{"formula": "TbNi(SO4)(OH)3", "space_group": "Pnma", "property": "refractive index and optical absorption", "method": {"name": "r²SCAN+U by independent particles, moved to HSE06's gap, without excitons, local fields, phonons or spin–orbit coupling", "program": "our DFT code", "known_error": "We have no test on magnets or with 4f electrons held in the core, and in our tests on 54 other crystals with direct gaps over 1.2 eV, it missed the refractive index measured below the gap by 3% on average."}, "notes": ["In a magnet one shift for all transitions is crude, and those within an ion's own shell, which colour many such crystals, are missing. The 4f electrons of Tb are held in the core, so every transition from or to them is missing, and the real crystal can absorb light below these onsets.", "The onsets share the error of HSE06's gap. In our tests on 44 magnetic insulators of 3d metals, HSE06 missed the measured gap, mostly an edge of absorption, by 0.7 eV on average, and was usually too wide.", "The remaining notes are on the crystal's structure and ground state.", "Tb is calculated as trivalent, with its 4f electrons held in the core, so their moment and levels are left out. Its PAW file is pslibrary's, regenerated with an added f projector that was set by agreement with VASP.", "Tb's filled 4f level can really lie above the anions' bands, and narrow the gap greatly.", "In our tests on oxides of divalent Mn or Ni, the gap in r²SCAN with a U was mostly too narrow, by up to 1.8 eV.", "r²SCAN+U can choose the wrong magnetic order, or give one to a crystal that really has none."], "values": {"refractive_index_at_long_wavelengths": 1.7, "electronic_permittivity": 2.89, "refractive_index_at_589_nm": 1.71, "refractive_index_at_589_nm_by_polarisation": {"along a": 1.72, "along b": 1.7, "along c": 1.71}, "birefringence_at_long_wavelengths": 0.02, "birefringence_at_589_nm": 0.021, "abbe_number": 66, "onset_of_direct_absorption_at_1_per_μm_eV": 5.77, "onset_above_band_gap_eV": 0.11, "onset_of_direct_absorption_at_10_per_μm_eV": 7.16, "direct_absorption_at_589_nm_per_μm": 0, "efficiency_of_an_ideal_solar_cell_0.5_μm_thick_by_direct_absorption_percent": 0.0}, "structure": {"cell": {"a": 6.993, "b": 7.228, "c": 10.315}, "sites": [["Tb", "4c", 0.2403, 0.25, 0.1967], ["Ni", "4a", 0, 0, 0], ["H", "4c", 0.2291, 0.25, 0.925], ["H", "8d", 0.0227, 0.0498, 0.7629], ["S", "4c", 0.1205, 0.25, 0.5541], ["O", "4c", 0.0525, 0.25, 0.4171], ["O", "4c", 0.1264, 0.25, 0.9886], ["O", "4c", 0.4607, 0.25, 0.8535], ["O", "8d", 0.0461, 0.5657, 0.8085], ["O", "8d", 0.237, 0.0815, 0.576]], "relaxed_in": "r²SCAN+U (U = 2.4 eV on Ni)", "starting_structure": "a measured one from the Crystallography Open Database"}, "ground_state": {"method": "r²SCAN+U", "program": "our DFT code", "energy_above_hull_meV_per_atom": 0, "magnetic_order_without_4f_moments": "antiferromagnetic"}, "notes_on_the_results": {"notes": ["Every transition is moved up by 1.28 eV, which makes the least direct gap 5.68 eV, as in HSE06. That is also its band gap, to within 0.02 eV.", "The transition across r²SCAN+U's least direct gap, at Γ, is forbidden or nearly so: its Kane energy 2|p|²/m is under 0.01 eV. The first transition at that point whose mean Kane energy is 1 eV or more lies 2.40 eV higher.", "Some polarisation reaches 1 per μm at 5.74 eV, and at 6.72 eV all of them do, a spread of 0.98 eV. By axis, it is first reached at 5.74 eV along a, 5.76 eV along b and 6.58 eV along c. In between, the strongest absorption falls back to 0.00 per μm, at 5.97 eV.", "Up to 13 eV, the mean ε₂, smoothed by 0.1 eV, has peaks of 0.26 at 6.1 eV, 0.82 at 7.3 eV and 3.5 at 11.4 eV."]}, "run_times": {"this_property": ["Our DFT code, HSE06 single point with band energies (52 atoms, 18 k-points, bands at 6 k-points, spin-polarised): 12 min on 32 vCPUs (AMD EPYC).", "Our DFT code, r²SCAN+U single point with independent-particle optics (52 atoms, 90 k-points, 326 bands, k·p interpolation between the k-points, spin-polarised): 3.5 min on 16 vCPUs (AMD EPYC).", "Our DFT code, r²SCAN+U single point with independent-particle optics (52 atoms, 90 k-points, 1 k-point for the optics, 119 empty bands, spin-polarised): 3.2 min on 16 vCPUs (Intel Xeon).", "Together these used 8.1 vCPU-hours."]}}